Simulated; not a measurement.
{"formula": "CaAlF5", "space_group": "Immm", "property": "orbital make-up of the electronic states", "method": {"name": "r²SCAN, with Löwdin's projections of the states", "program": "our DFT code", "known_error": "In our tests on 61 crystals, our DFT code and VASP agreed within 0.05 eV on a centre and 1 point on a share nine times in ten, but another choice of orbitals often changes a share by 10 to 60% of itself, and typically moves a centre by 0.1 eV, or by 0.3 for an early metal's d and 0.7 for a metal's p."}, "notes": ["Our DFT code projects the states on free atoms' orbitals, made orthogonal by Löwdin's method, and our own script averages over energy, so counts and shares are approximate.", "A shell's centre is the mean energy of the middle 80% of its filled states, over all its element's atoms, and its marks are the means around their 10% and 90% points. Its count includes its share of the bonds, so a formally empty shell has one too.", "What a shell has below the lowest energy that is counted, as in the 2s bands of N, O and F, is left out, so its count can be short.", "Energies are from the valence-band top, and states are counted down to −12 eV. A shell may have gaps between its marks, so its centre is a mean and needn't be a level. Weight in a distant band can pull a mark far out, and the centre too.", "The shares of the highest filled and the lowest empty state are means over any states that are degenerate with them. Those within 0.3 eV can differ, since a flatter band nearby can outweigh that state.", "The empty d shell of Ca is projected on for the shares, and not for the counts.", "The d shell of Ca is wide enough to take in part of the neighbours' states, so its weight in the filled states can be too high.", "The remaining notes are on the crystal's structure and ground state.", "The gap of a halide in r²SCAN is typically 25 to 35% too narrow, by our tests."], "caution": "Some of these results are doubtful; see the notes after them.", "values": {"filled_shells": {"Al 3p": {"electrons_per_atom": 0.5, "centre_eV": -3.16, "lower_mark_eV": -4.6, "upper_mark_eV": -1.4}, "F 2p": {"electrons_per_atom": 5.7, "centre_eV": -1.73, "lower_mark_eV": -3.6, "upper_mark_eV": -0.3}}, "shares_within_0.3_eV_of_the_valence_band_top_percent": {"F 2p": 99, "Ca 3d": 1}, "shares_within_0.3_eV_of_the_conduction_band_bottom_percent": {"Ca 3d": 8, "F 2p": 1, "Al 3p": 1, "the rest": 89}, "shares_of_the_highest_filled_state_percent": {"F 2p": 99, "Ca 3d": 1}, "shares_of_the_lowest_empty_state_percent": {"Ca 3d": 6, "the rest": 93}}, "structure": {"cell": {"a": 3.684, "b": 6.4, "c": 7.917}, "sites": [["Ca", "2a", 0, 0, 0], ["Al", "2c", 0.5, 0.5, 0], ["F", "2d", 0.5, 0, 0.5], ["F", "4h", 0, 0.2843, 0.5], ["F", "4i", 0, 0, 0.2771]], "relaxed_in": "r²SCAN", "starting_structure": "a calculated one from the Alexandria database"}, "ground_state": {"method": "r²SCAN", "program": "our DFT code", "energy_above_hull_meV_per_atom": 16, "magnetic_order": "none"}, "notes_on_the_results": {"notes": ["The rest of the states lies in shells that aren't named, such as most elements' outer s, or in no orbital, as between the atoms. At the conduction-band bottom it is so large that the named shells are a poor description. Most metals' empty p shells aren't projected on, so their neighbours' counts and shares take in part of that weight.", "The remaining notes are on the crystal's structure and ground state.", "Another structure of this formula, a measured one (COD 1000300) in space group C2/c, lies 11 meV per atom below the crystal."]}, "run_times": {"this_property": ["Our DFT code, r²SCAN single point with density of states, 2 runs (7 atoms, 8×8×8 k-mesh, 17×17×17 k-mesh for the density of states): 13 to 14 s each on 16 vCPUs (AMD EPYC).", "Of these, the runs added for the analysis of the shells (methods run: r²SCAN) used 3.5 vCPU-minutes.", "Of these, the runs added for the analysis of the band edges (methods run: r²SCAN) used 3.7 vCPU-minutes.", "A calculation may also rest on runs that weren't added for it."]}}